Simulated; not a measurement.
{"formula": "Ba2TeBr2", "space_group": "P-3m1", "property": "effective masses", "method": {"name": "r²SCAN+rVV10 without spin–orbit coupling or phonons, as the bare bands' conductivity masses, averaged over each edge's carriers at 300 K", "program": "The DFT code and BoltzTraP2 26.3.1", "known_error": "In our tests against HSE06 with spin–orbit coupling, r²SCAN's mean masses were 8% off for the electrons of 12 semiconductors and 13% off for the holes of nine, which were mostly too light."}, "notes": ["A carrier's mass is the harmonic mean over directions.", "The distance to the next band is the least at one k-point, among the states within 0.1 eV of the edge.", "Spin–orbit coupling on its heavy atoms can change the masses markedly.", "Spin–orbit coupling splits a degenerate valence top, and can make the holes' density-of-states mass lighter.", "The remaining notes are on the crystal's structure and ground state.", "The gap in r²SCAN+rVV10 is typically 20 to 30% too narrow, by our tests.", "With spin–orbit coupling a gap in r²SCAN+rVV10 is usually too narrow, so it needn't be nearer the real one than the gap without."], "values": {"electron_mass_mₑ": 0.57, "electron_masses_by_direction_mₑ": {"in the ab plane": 0.59, "along c": 0.55}, "electron_density_of_states_mass_mₑ": 1.3, "effective_density_of_conduction_states_at_300_K_per_cm3": 3.7e+19, "conduction_bottom_at": "M", "distance_to_the_next_conduction_band_eV": 1.33, "hole_mass_mₑ": 2.5, "hole_masses_by_direction_mₑ": {"in the ab plane": 1.8, "along c": 14}, "hole_density_of_states_mass_mₑ": 5.6, "effective_density_of_valence_states_at_300_K_per_cm3": 3.3e+20, "valence_top_at": "Γ", "distance_to_the_next_valence_band_eV": 0.0}, "structure": {"cell": {"a": 5.181, "c": 8.539}, "sites": [["Ba", "2d", "1/3", "2/3", 0.2279], ["Te", "1a", 0, 0, 0], ["Br", "2d", "1/3", "2/3", 0.6278]], "relaxed_in": "r²SCAN+rVV10", "starting_structure": "a calculated one, made by putting other elements into a structure from the Materials Project or the Crystallography Open Database and relaxing it with the learned potential PET-OMat"}, "ground_state": {"method": "r²SCAN+rVV10", "program": "dft", "energy_above_hull_meV_per_atom": 32, "magnetic_order": "none"}, "notes_on_the_results": {"notes": ["Two bands meet at the valence top, to within 5 meV."]}, "run_times": {"this_property": ["r²SCAN+rVV10 single point with band energies (5 atoms, 75 k-points, bands at 40 k-points): 8 s on 4 vCPUs (Intel Xeon).", "r²SCAN+rVV10 single point with band energies, 4 runs (5 atoms, 75 k-points): from 6 s (bands at 215 k-points) to 9 s (bands at 320 k-points) on 16 vCPUs (Intel Xeon), summing to 29 s.", "BoltzTraP2, band interpolation and Boltzmann transport (5 atoms, 4 bands, 433 irreducible k-points): 5 s on 4 vCPUs (AMD EPYC).", "Together these used 8.6 vCPU-minutes."]}}